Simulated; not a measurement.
{"formula": "Ta3W", "space_group": "Pm-3n", "property": "optical response and colour of a metal", "method": {"name": "r²SCAN", "program": "dft", "known_error": "In our tests on 21 metals, its reflectance near 633 nm missed the measured one by 4 percentage points in the median, but by 19 to 28 in copper, TiN and AuAl₂, and in an earlier test by 38 in VN."}, "notes": ["The spectrum is that of independent particles, without local fields or spin–orbit coupling. The free electrons' damping isn't calculated, but taken as 0.1 eV. The transitions between bands are smeared by 0.1 eV, and their lifetimes, which would smooth peaks and dips, are left out.", "A reflectance is a flat surface's at normal incidence, and the colour is that of its mirror reflection in daylight. They and ε are means over polarisations. The film is free-standing and has that mean ε, and the sunlight is AM1.5G. The sphere is far smaller than the wavelength, and a value for a range is a mean over photon energy.", "The lowest plasmon is taken as the first energy at which ε₁ rises through zero with an ε₂ under 2, or under 5 if that zero is sharp. The strongest peak of energy loss can lie far higher. Over 8 eV ε₁ often grazes zero, so the plasmon can be many eV wide, and another zero could have counted. Its energy hasn't been tested against measurement."], "caution": "The crystal's structure or ground state is in some doubt; see the notes after the results.", "values": {"unscreened_plasma_energy_of_free_electrons_eV": 3.51, "lowest_plasmon_eV": 22.43, "interband_onset_eV": null, "reflectance_percent": {"450 nm": 57, "550 nm": 59, "633 nm": 57, "650 nm": 58}, "permittivity_at_633_nm": {"ε1": 0.77, "ε2": 26}, "interband_ε2": {"0.5 eV": 120, "0.75 eV": 51, "1 eV": 47, "1.25 eV": 44, "1.5 eV": 36, "2 eV": 26, "3 eV": 20, "5 eV": 9.4}, "colour_CIELAB": {"L*": 81, "a*": -2, "b*": 1, "C*": 3}, "sunlight_absorbed_by_an_opaque_piece_percent": 37, "daylight_through_a_10_nm_film_percent": 15, "absorption_of_a_small_sphere_in_water_um2_per_um3": {"400 to 700 nm": 11, "700 to 1350 nm": 3.8}, "mean_interband_ε2_from_800_to_2500_nm": 53}, "structure": {"cell": {"a": 5.22}, "sites": [["Ta", "6c", 0.25, 0, 0.5], ["W", "2a", 0, 0, 0]], "relaxed_in": "r²SCAN", "starting_structure": "a calculated one from the Alexandria database"}, "ground_state": {"method": "r²SCAN", "program": "dft", "energy_above_hull_meV_per_atom": 82, "magnetic_order": "none"}, "notes_on_the_results": {"notes": ["The mean ε₁ first rises through zero at 1.93 eV, but with an ε₂ of 26 that is too damped to count as a plasmon. The lowest zero that is sharp, or has little loss, is the plasmon at 22.43 eV.", "Up to 8 eV, the mean ε₂ of the transitions between bands has a local peak of 12 at 6.4 eV. It is already over 1 at 0.3 eV, the lowest energy that is looked at, so no onset is given. A clear window, in which it stays under 1 just above the plasmon, is looked for only where the plasmon lies under 5 eV.", "The absorption of a small sphere of it in water has no strong, clear peak between 0.5 and 5 eV, but rises to 52 μm² per μm³ by 5 eV. The sphere's plasmon needs ε₁ near −3.5 and a small ε₂.", "The remaining notes are on the crystal's structure and ground state.", "The crystal lies 82 meV per atom above another structure of this formula, one from Alexandria in space group Immm."]}, "run_times": {"this_property": ["r²SCAN single point with independent-particle optics (8 atoms, 500 k-points, 138 bands, k·p interpolation between the k-points): 52 s on 4 vCPUs (AMD EPYC)."]}}